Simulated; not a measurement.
{"molecule": "ScCl3(C2H4)", "what": "How trichloro(ethylene)scandium ionises, takes up an electron and breaks into ions, in the gas", "formula": "C2H4Cl3Sc", "ligands": {"C2H4": "ethylene"}, "about": "Each species is calculated as one molecule in vacuum, in its lowest form found. Molecules are chosen to fill series, and some have never been made.", "series": ["The ions of MCl3(C2H4), in the gas", "The ions of ScCl3L (L neutral), in the gas", "Ions by the loss of Cl from MCl3(C2H4), in the gas", "Ions by the loss of Cl from ScCl3L (L neutral), in the gas", "Ions by the loss of C2H4 from MCl3(C2H4), in the gas", "Ions by the loss of L from ScCl3L (L neutral), in the gas"], "method": {"program": "PySCF 2.15.1, with density fitting. Our own code converges most of its orbitals, by direct minimisation, moves the atoms, and does some of its sums in a faster order.", "structures": "Relaxed in ωB97X-D3(BJ) and def2-TZVP (def2-SVP on C and H past 12 atoms), with core potentials beyond Kr, and with diffuse s and p functions for an anion. Differences of its forces gave the harmonic vibrations. Hirshfeld's charges and spins rest on spherical, spin-restricted Hartree–Fock atoms in their ground configurations, with fractional fillings.", "search": "A neutral's shapes, conformers and spins were searched with the learned potential OrbMol-v2, and then with DFT. Each ion was relaxed in its likely spins, first in def2-SVP, from the neutral's structure, from forms that the potential proposed and, with up to 8 atoms, from stretched and bent ones. It's the lowest form that any start reached, even if its bonds changed. Other isomers weren't searched for, and may lie lower. For ScCl3(C2H4)⁺, a low form with other bonds that the search had passed over was then tried in ωB97M-V. Whatever its spin, such a further form is given only if, with the shared terms, it's over 0.05 eV below the first in ωB97M-V, and below it in another functional too.", "energies": "Differences of single points on those structures, with all electrons and scalar relativity (X2C), in x2c-TZVPPall with diffuse s, p and d functions (on H, x2c-TZVPall with a diffuse s). Each electronic state is the lowest found in ωB97X-D3(BJ), and the other methods start from it. Open shells are unrestricted, and so is a singlet where that was found to lower it. The main method is ωB97M-V, whose VV10 term is added after convergence, and B2GP-PLYP is a double hybrid. Each species has the spin that is lowest in ωB97M-V, unless all three other functionals put another lower. PBE0, and r²SCAN more so, tend to spread a hole or an extra electron too widely, which makes such ions too stable. An anion counts only if it holds its electron, in ωB97M-V and at its own structure, since the energy of one that doesn't depends on the basis.", "CCSD(T)": "On BHandHLYP's determinant of the same state, in x2c-QZVPPall with diffuse s to f functions (on H, x2c-TZVPPall with diffuse s and p). The empty orbitals are cut to the natural ones with fillings over about 10⁻⁴, and MP2 adds the rest. The valence is correlated, with the outer core of groups 1 to 12 and the filled d shell of groups 13 and 14. It isn't extrapolated to a complete basis.", "shared_terms": "Every method's value includes the same spin–orbit shift, from two-component X2C with Boettger's screening, in a split-valence basis, with 30% exact and 70% non-collinear Slater exchange, whose spin part is scaled where a transition metal's spin would otherwise change. In tests that scaling itself lowered a state by up to 0.14 eV (2% of an ionisation energy), and which states had it isn't recorded. The shift can also miss much of a degenerate level's lowering, which matters most in small radicals of heavy metals. Adiabatic values and thresholds are for 0 K, with the same unscaled zero-point energies. Vertical ones have none. An affinity is positive where the anion lies below the neutral.", "neutrals_whose_search_was_refined_in_PBE0-D3(BJ)_in_dft": ["ScCl3(C2H4)", "ScCl3", "C2H4"]}, "checks_against_measurements": ["On 24 measured vertical ionisation energies of transition metals' compounds (d⁰ and d¹⁰ halides and oxides, metallocenes and two carbonyls), ωB97M-V is off by a mean of 0.22 eV (2.3%), which passes the limit of 5% that was set beforehand, as do its trends. It had no case like this one, so this counts as unchecked.", "On 23 measured adiabatic ionisation energies of transition metals' compounds (small oxides, carbonyls, Cp compounds and three monofluorides), ωB97M-V is off by a mean of 0.22 eV (2.9%), which passes the limit of 5% that was set beforehand, as do its trends. It had no case like this one, so this counts as unchecked.", "On 36 measured adiabatic electron affinities of transition metals' compounds (mostly oxides and carbonyls, with only two halides), ωB97M-V is off by a mean of 0.20 eV (9.8%), which passes the limit of 12% that was set beforehand, as do its trends. It had no case like this one, so this counts as unchecked.", "On 14 measured vertical detachment energies (two thirds of them of metal halides' closed-shell anions), ωB97M-V is off by a mean of 0.13 eV (2.7%), but that is too few to judge. It gave no value for 1 more. Its mean signed error is -2.0%, and its largest is 0.22 eV. Its differences between related molecules are 17% off, and 5 of the 5 that are clearly not zero have the right sign. The other methods' mean errors are PBE0-D3(BJ) 11.1% on 14, r²SCAN-D4 15.0% on 14, B2GP-PLYP-D3(BJ) 5.4% on 14, CCSD(T) 1.2% on 14.", "On 16 measured thresholds of dissociative ionisation (of halomethanes, three hydrides and three carbonyls), ωB97M-V is off by a mean of 0.25 eV (2.1%), which passes the limit of 3% that was set beforehand, as do its trends. It had no case like this one, so this counts as unchecked.", "Vertical affinities and the other thresholds have no check of their own."], "check_of_the_search": "120 of these molecules, of up to 25 atoms, were drawn at random and calculated again from other starts, with twice the search. Of 63 main-group ones, 59 kept their ionisation energies and adiabatic affinity within 0.05 eV (about 0.5% of an ionisation energy), and in 1 a value changed by over 0.2 eV or only one search found the ion. Of 57 with a transition metal, 54 kept their ionisation energies and adiabatic affinity within 0.05 eV (about 0.5% of an ionisation energy), and in none a value changed by over 0.2 eV or only one search found the ion.", "check_in_a_second_code": "Psi4 1.11 repeated ωB97M-V's single points for 56 small molecules drawn at random, from its own first guess and with no search for the electronic state. Of 99 adiabatic ionisation energies and affinities, 88 agree within 0.02 eV (about 0.2% of an ionisation energy, or 1% of an affinity), and 9 differ by over 0.1 eV. In 8 of those Psi4's total energies are the higher, as they would be if it stopped in a higher state. The median difference is 0.3 meV. ", "doubts": ["Some of these results are doubtful; see the notes after them."], "ionisation": {"vertical_ionisation_energy": {"eV": {"ωB97M-V": 11.17, "PBE0-D3(BJ)": 10.66, "r²SCAN-D4": 10.4, "B2GP-PLYP-D3(BJ)": 10.99, "CCSD(T)": 11.26}, "agreement": "They agree on its sign, and span 0.86 eV (8% of ωB97M-V's).", "of_which_eV": {"spin–orbit": 0.0}}, "adiabatic_ionisation_energy": {"the_ion_is": "rearranged", "eV": {"ωB97M-V": 10.18, "PBE0-D3(BJ)": 9.99, "r²SCAN-D4": 9.91, "B2GP-PLYP-D3(BJ)": 10.25, "CCSD(T)": 10.45}, "agreement": "They agree on its sign, and span 0.54 eV (5% of ωB97M-V's).", "of_which_eV": {"zero-point": -0.02, "spin–orbit": 0.0}}, "the_ion's_relaxation_from_the_neutral's_structure_in_ωB97M-V_eV": -0.97, "the_orbital_that_is_emptied_in_ωB97M-V": {"percent_on": {"Cl 3p": 100}, "rms_radius_Å": 2.5, "without_that_electron_it_is_a": "doublet"}, "notes": ["ScCl3(C2H4)⁺ has 2 stretched or broken Sc–C bonds (3.81, 4.11 Å). Without the long bonds, its pieces are ScCl3 (Hirshfeld charge +0.47) and C2H4 (Hirshfeld charge +0.53). They share the spin, and are closest at Cl and C (2.33 Å). DFT tends to favour such a sharing of the charge falsely.", "A spectrum is unlikely to show the adiabatic value, since that form is so unlike the neutral, and a barrier may lie between them."]}, "attachment": {"vertical_electron_affinity": {"eV": {"ωB97M-V": 1.09, "PBE0-D3(BJ)": 1.22, "r²SCAN-D4": 1.26, "B2GP-PLYP-D3(BJ)": 0.97, "CCSD(T)": 0.9}, "agreement": "They agree on its sign, and span 0.36 eV (33% of ωB97M-V's).", "of_which_eV": {"spin–orbit": 0.0}}, "adiabatic_electron_affinity": {"eV": {"ωB97M-V": 1.94, "PBE0-D3(BJ)": 2.02, "r²SCAN-D4": 2.06, "B2GP-PLYP-D3(BJ)": 1.87, "CCSD(T)": 1.84}, "agreement": "They agree on its sign, and span 0.22 eV (11% of ωB97M-V's).", "of_which_eV": {"zero-point": 0.06, "spin–orbit": 0.0}}, "anion's_vertical_detachment_energy": {"eV": {"ωB97M-V": 2.75, "PBE0-D3(BJ)": 2.81, "r²SCAN-D4": 2.79, "B2GP-PLYP-D3(BJ)": 2.65, "CCSD(T)": 2.59}, "agreement": "They agree on its sign, and span 0.22 eV (8% of ωB97M-V's).", "of_which_eV": {"spin–orbit": 0.0}}, "the_ion's_relaxation_from_the_neutral's_structure_in_ωB97M-V_eV": -0.79, "the_extra_electron's_orbital_in_the_relaxed_anion_in_ωB97M-V": {"percent_on": {"C 2p": 58, "Sc 3d": 21, "Cl 3p": 6, "beyond the free atoms' filled and partly filled shells": 12}, "rms_radius_Å": 1.8, "without_that_electron_it_is_a": "singlet"}}, "breaking": {"a_threshold_is": "The least energy that an electron has to bring, for two parts at rest in their lowest forms. An ion can appear later than that, since no barrier or rate of breaking is calculated, and attachment happens only at the molecule's resonances, which aren't calculated either. A negative threshold means that the step gives out energy. To break a bond into neutrals or an ion pair, an electron usually has to excite the molecule first, which can take several eV more than the energy given. Only the breaks that are listed were calculated, and another, such as one within a ligand or the loss of H2 or HX, may need less.", "breaks": [{"parts": [{"species": "ScCl2(C2H4)", "name": "dichloro(ethylene)scandium", "spins": {"ScCl2(C2H4)": "doublet", "ScCl2(C2H4)⁺": "singlet", "ScCl2(C2H4)⁻": "singlet"}, "in_ωB97M-V_eV": {"adiabatic ionisation energy": 7.13, "adiabatic electron affinity": 1.98}}, {"species": "Cl", "name": "chlorine atom", "spins": {"Cl": "doublet", "Cl⁺": "triplet", "Cl⁻": "singlet"}, "in_ωB97M-V_eV": {"adiabatic ionisation energy": 12.99, "adiabatic electron affinity": 3.59}}], "thresholds": [{"bond dissociation energy at 0 K": "ScCl3(C2H4) → ScCl2(C2H4) + Cl", "eV": {"ωB97M-V": 4.51, "PBE0-D3(BJ)": 4.37, "r²SCAN-D4": 4.42, "B2GP-PLYP-D3(BJ)": 4.62, "CCSD(T)": 4.69}, "agreement": "They agree on its sign, and span 0.32 eV (7% of ωB97M-V's).", "of_which_eV": {"zero-point": -0.07, "spin–orbit": -0.04}}, {"dissociative ionisation": "e⁻ + ScCl3(C2H4) → ScCl2(C2H4)⁺ + Cl + 2 e⁻", "eV": {"ωB97M-V": 11.64, "PBE0-D3(BJ)": 11.57, "r²SCAN-D4": 11.63, "B2GP-PLYP-D3(BJ)": 11.67, "CCSD(T)": 11.71}, "agreement": "They agree on its sign, and span 0.14 eV (1% of ωB97M-V's).", "of_which_eV": {"zero-point": -0.04, "spin–orbit": -0.04}, "dissociation_energy_of_ScCl3(C2H4)⁺_into_these_in_ωB97M-V_eV": 1.45}, {"dissociative ionisation": "e⁻ + ScCl3(C2H4) → ScCl2(C2H4) + Cl⁺ + 2 e⁻", "eV": {"ωB97M-V": 17.5, "PBE0-D3(BJ)": 17.34, "r²SCAN-D4": 17.44, "B2GP-PLYP-D3(BJ)": 17.51, "CCSD(T)": 17.59}, "agreement": "They agree on its sign, and span 0.25 eV (1% of ωB97M-V's).", "of_which_eV": {"zero-point": -0.07, "spin–orbit": -0.01}, "dissociation_energy_of_ScCl3(C2H4)⁺_into_these_in_ωB97M-V_eV": 7.31}, {"dissociative attachment": "e⁻ + ScCl3(C2H4) → ScCl2(C2H4)⁻ + Cl", "eV": {"ωB97M-V": 2.53, "PBE0-D3(BJ)": 2.5, "r²SCAN-D4": 2.6, "B2GP-PLYP-D3(BJ)": 2.66, "CCSD(T)": 2.59}, "agreement": "They agree on its sign, and span 0.16 eV (6% of ωB97M-V's).", "of_which_eV": {"zero-point": -0.13, "spin–orbit": -0.04}, "dissociation_energy_of_ScCl3(C2H4)⁻_into_these_in_ωB97M-V_eV": 4.47}, {"dissociative attachment": "e⁻ + ScCl3(C2H4) → ScCl2(C2H4) + Cl⁻", "eV": {"ωB97M-V": 0.93, "PBE0-D3(BJ)": 0.85, "r²SCAN-D4": 0.85, "B2GP-PLYP-D3(BJ)": 1.11, "CCSD(T)": 1.17}, "agreement": "They agree on its sign, and span 0.32 eV (34% of ωB97M-V's).", "of_which_eV": {"zero-point": -0.07, "spin–orbit": 0.0}, "dissociation_energy_of_ScCl3(C2H4)⁻_into_these_in_ωB97M-V_eV": 2.86}, {"ion pair": "e⁻ + ScCl3(C2H4) → ScCl2(C2H4)⁺ + Cl⁻ + e⁻", "eV": {"ωB97M-V": 8.05, "PBE0-D3(BJ)": 8.05, "r²SCAN-D4": 8.06, "B2GP-PLYP-D3(BJ)": 8.16, "CCSD(T)": 8.19}, "agreement": "They agree on its sign, and span 0.14 eV (2% of ωB97M-V's).", "of_which_eV": {"zero-point": -0.04, "spin–orbit": 0.0}}]}, {"parts": [{"species": "ScCl3", "name": "scandium trichloride", "spins": {"ScCl3": "singlet", "ScCl3⁺": "doublet", "ScCl3⁻": "doublet"}, "in_ωB97M-V_eV": {"adiabatic ionisation energy": 10.93, "adiabatic electron affinity": 1.92}}, {"species": "C2H4", "name": "ethylene", "spins": {"C2H4": "singlet", "C2H4⁺": "doublet"}, "in_ωB97M-V_eV": {"adiabatic ionisation energy": 10.23}, "notes": ["No form of C2H4⁻ was found that holds its electron and lies less than 1 eV above C2H4, in ωB97X-D3(BJ) and without zero-point energy."]}], "thresholds": [{"bond dissociation energy at 0 K": "ScCl3(C2H4) → ScCl3 + C2H4", "eV": {"ωB97M-V": 0.83, "PBE0-D3(BJ)": 0.83, "r²SCAN-D4": 0.84, "B2GP-PLYP-D3(BJ)": 0.88, "CCSD(T)": 0.88}, "agreement": "They agree on its sign, and span 0.05 eV (6% of ωB97M-V's).", "of_which_eV": {"zero-point": -0.06, "spin–orbit": 0.0}}, {"dissociative ionisation": "e⁻ + ScCl3(C2H4) → ScCl3⁺ + C2H4 + 2 e⁻", "eV": {"ωB97M-V": 11.76, "PBE0-D3(BJ)": 11.56, "r²SCAN-D4": 11.49, "B2GP-PLYP-D3(BJ)": 11.83, "CCSD(T)": 11.95}, "agreement": "They agree on its sign, and span 0.46 eV (4% of ωB97M-V's).", "of_which_eV": {"zero-point": -0.06, "spin–orbit": 0.0}, "dissociation_energy_of_ScCl3(C2H4)⁺_into_these_in_ωB97M-V_eV": 1.57}, {"dissociative ionisation": "e⁻ + ScCl3(C2H4) → ScCl3 + C2H4⁺ + 2 e⁻", "eV": {"ωB97M-V": 11.06, "PBE0-D3(BJ)": 11.04, "r²SCAN-D4": 11.01, "B2GP-PLYP-D3(BJ)": 11.16, "CCSD(T)": 11.35}, "agreement": "They agree on its sign, and span 0.34 eV (3% of ωB97M-V's).", "of_which_eV": {"zero-point": -0.12, "spin–orbit": 0.0}, "dissociation_energy_of_ScCl3(C2H4)⁺_into_these_in_ωB97M-V_eV": 0.88}, {"dissociative attachment": "e⁻ + ScCl3(C2H4) → ScCl3⁻ + C2H4", "eV": {"ωB97M-V": -1.1, "PBE0-D3(BJ)": -1.03, "r²SCAN-D4": -0.99, "B2GP-PLYP-D3(BJ)": -0.9, "CCSD(T)": -0.87}, "agreement": "They agree on its sign, and span 0.23 eV (21% of ωB97M-V's).", "of_which_eV": {"zero-point": -0.08, "spin–orbit": 0.0}, "dissociation_energy_of_ScCl3(C2H4)⁻_into_these_in_ωB97M-V_eV": 0.84}, {"ion pair": "e⁻ + ScCl3(C2H4) → ScCl3⁻ + C2H4⁺ + e⁻", "eV": {"ωB97M-V": 9.14, "PBE0-D3(BJ)": 9.18, "r²SCAN-D4": 9.18, "B2GP-PLYP-D3(BJ)": 9.37, "CCSD(T)": 9.6}, "agreement": "They agree on its sign, and span 0.46 eV (5% of ωB97M-V's).", "of_which_eV": {"zero-point": -0.14, "spin–orbit": 0.0}}]}], "notes": ["In ωB97M-V the lowest dissociative ionisation here is e⁻ + ScCl3(C2H4) → ScCl3 + C2H4⁺ + 2 e⁻, at 11.06 eV. It's the lowest in the other methods too.", "In ωB97M-V the lowest dissociative attachment here is e⁻ + ScCl3(C2H4) → ScCl3⁻ + C2H4, at -1.10 eV. It's the lowest in the other methods too."]}, "structures": [{"species": "ScCl3(C2H4)", "spin": "singlet", "in_ωB97X-D3(BJ)": {"parts": [{"part": "Sc", "count": 1, "Hirshfeld_charge_e": 0.51}, {"part": "Cl", "count": 3, "distances_Å": {"Sc–Cl": 2.284}, "Hirshfeld_charge_e": -0.25}, {"part": "C2H4", "count": 1, "distances_Å": {"Sc–C": [2.68, 2.682]}, "Hirshfeld_charge_e": 0.24}], "angles_degrees": {"C2H4–Sc–Cl": [96, 100], "Cl–Sc–Cl": [118]}, "zero_point_energy_eV": 1.557, "atoms_Å": "Sc 0.000 0.000 0.000; Cl 1.593 -1.140 -1.174; Cl -0.914 -0.998 1.840; Cl -1.296 1.497 -1.144; C 1.080 1.787 1.680; C 1.909 1.775 0.631; H 1.301 1.240 2.590; H 0.159 2.366 1.664; H 2.838 1.216 0.646; H 1.687 2.342 -0.270"}}, {"species": "ScCl3(C2H4)⁺", "spin": "doublet", "⟨S²⟩_in_ωB97M-V": 0.76, "starts_relaxed": {"by the learned potential": 24, "by DFT": 4}, "in_ωB97X-D3(BJ)": {"parts": [{"part": "Sc", "count": 1, "Hirshfeld_charge_e": 0.79, "Hirshfeld_spin": 0.02}, {"part": "Cl", "count": 1, "distances_Å": {"Sc–Cl": 2.241}, "Hirshfeld_charge_e": -0.17, "Hirshfeld_spin": 0.0}, {"part": "Cl", "count": 1, "distances_Å": {"Sc–Cl": 2.215}, "Hirshfeld_charge_e": -0.14, "Hirshfeld_spin": 0.0}, {"part": "Cl", "count": 1, "distances_Å": {"Sc–Cl": 2.401}, "Hirshfeld_charge_e": -0.01, "Hirshfeld_spin": 0.25}, {"part": "C2H4", "count": 1, "distances_Å": {"Sc–C": [3.814, 4.105]}, "Hirshfeld_charge_e": 0.53, "Hirshfeld_spin": 0.73}], "angles_degrees": {"C2H4–Sc–Cl": [39, 67, 131], "Cl–Sc–Cl": [105, 117, 121]}, "zero_point_energy_eV": 1.538, "atoms_Å": "Sc 0.000 0.000 0.000; Cl 1.977 -1.055 0.021; Cl -1.806 -0.931 0.881; Cl 0.493 2.262 0.639; C 2.795 2.405 0.972; C 2.880 1.862 2.256; H 3.055 1.797 0.115; H 2.784 3.481 0.837; H 2.761 2.488 3.134; H 3.040 0.798 2.393"}}, {"species": "ScCl3(C2H4)⁻", "spin": "doublet", "⟨S²⟩_in_ωB97M-V": 0.75, "starts_relaxed": {"by the learned potential": 24, "by DFT": 2}, "in_ωB97X-D3(BJ)": {"parts": [{"part": "Sc", "count": 1, "Hirshfeld_charge_e": 0.33, "Hirshfeld_spin": 0.36}, {"part": "Cl", "count": 1, "distances_Å": {"Sc–Cl": 2.397}, "Hirshfeld_charge_e": -0.39, "Hirshfeld_spin": 0.03}, {"part": "Cl", "count": 2, "distances_Å": {"Sc–Cl": 2.385}, "Hirshfeld_charge_e": -0.37, "Hirshfeld_spin": 0.01}, {"part": "C2H4", "count": 1, "distances_Å": {"Sc–C": [2.33, 2.375]}, "Hirshfeld_charge_e": -0.21, "Hirshfeld_spin": 0.59}], "angles_degrees": {"C2H4–Sc–Cl": [105, 106, 112], "Cl–Sc–Cl": [108, 109, 117]}, "zero_point_energy_eV": 1.493, "atoms_Å": "Sc 0.000 0.000 0.000; Cl 1.531 -0.899 -1.610; Cl -0.694 -1.778 1.430; Cl -1.701 1.215 -1.145; C 0.399 1.593 1.716; C 1.566 1.432 0.961; H 0.260 1.054 2.648; H -0.287 2.409 1.515; H 2.369 0.782 1.298; H 1.823 2.130 0.170"}}], "notes_on_the_results": {"doubts": ["ωB97M-V is 0.47 eV from CCSD(T) for e⁻ + ScCl3(C2H4) → ScCl3⁻ + C2H4⁺ + e⁻, so the main value is unsure."]}, "run_times": ["ωB97X-D3(BJ) relaxations of a neutral species, with its vibrations, and its single points in four functionals and with spin–orbit coupling, and its ions at that structure, its Hartree–Fock orbitals and its dipole in small fields, in PySCF (10 atoms): 776 s on 8 vCPUs (AMD EPYC).", "CCSD(T) in a quadruple-zeta basis, in PySCF, 13 runs (9 to 10 atoms): 180 to 6,405 s each on 16 vCPUs (AMD EPYC, Intel Xeon).", "search over the ions' shapes, conformers and spins, with the learned potential OrbMol-v2, 4 runs (4 to 10 atoms): 25 to 43 s each on 4 vCPUs (AMD EPYC).", "ωB97X-D3(BJ) relaxations of a cation, with its vibrations, and its single points in four functionals and with spin–orbit coupling, in PySCF (10 atoms): 1,260 s on 8 vCPUs (AMD EPYC).", "ωB97X-D3(BJ) relaxations of an anion, with its vibrations, and its single points in four functionals and with spin–orbit coupling, in PySCF (10 atoms): 912 s on 8 vCPUs (AMD EPYC).", "ωB97X-D3(BJ) relaxations of a cation, with its vibrations, and its single points in four functionals and with spin–orbit coupling, in PySCF, 5 runs (1 to 10 atoms): 14 to 668 s each on 4 vCPUs (AMD EPYC).", "search over shapes, conformers and spins, with the learned potential OrbMol-v2 (9 atoms): 34 s on 4 vCPUs (AMD EPYC).", "ωB97X-D3(BJ) relaxations of a neutral species, with its vibrations, and its single points in four functionals and with spin–orbit coupling, and its ions at that structure, its Hartree–Fock orbitals and its dipole in small fields, in PySCF, 4 runs (1 to 9 atoms): 20 to 1,228 s each on 4 vCPUs (AMD EPYC, Intel Xeon).", "ωB97X-D3(BJ) relaxations of an anion, with its vibrations, and its single points in four functionals and with spin–orbit coupling, in PySCF, 3 runs (1 to 9 atoms): 13 to 841 s each on 4 vCPUs (AMD EPYC).", "CCSD(T) in a quadruple-zeta basis, in PySCF, 5 runs (1 to 6 atoms): 6 to 25 s each on 4 vCPUs (AMD EPYC).", "CCSD(T) in a quadruple-zeta basis, in PySCF, 6 runs (4 atoms): 99 to 1,085 s each on 8 vCPUs (AMD EPYC).", "ωB97X-D3(BJ) relaxations of an anion, in PySCF (6 atoms): 246 s on 4 vCPUs (Intel Xeon)."]}